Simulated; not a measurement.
{"formula": "BaGa4Se7", "space_group": "Pc", "property": "relaxed structure and ground state", "method": {"name": "r²SCAN", "program": "dft", "in_general": "The crystal is relaxed with density functional theory in a plane-wave PAW code, using r²SCAN, a meta-GGA functional, with spin. DFT starts from a learned potential's guess (PET-MAD or PET-OMat) where that lies near the starting structure, and from the starting structure too where the guess goes far. A few collinear magnetic orders are tried wherever a moment survives, and the relaxation keeps the starting symmetry unless such an order lowers it. All this is at 0 K, for perfectly ordered crystals, without zero-point energy, spin–orbit coupling, a Hubbard U or long-range dispersion forces."}, "structure": {"cell": {"a": 7.697, "b": 6.58, "c": 14.876, "beta": 120.96}, "sites": [["Ba", "2a", 0, 0.1384, 0], ["Ga", "2a", 0.0746, 0.3517, 0.3194], ["Ga", "2a", 0.3307, 0.1285, 0.8238], ["Ga", "2a", 0.5555, 0.3439, 0.3043], ["Ga", "2a", 0.5667, 0.4807, 0.0454], ["Se", "2a", 0.238, 0.4066, 0.5027], ["Se", "2a", 0.2375, 0.4707, 0.7386], ["Se", "2a", 0.4644, 0.0185, 0.2243], ["Se", "2a", 0.5654, 0.1276, 0.0078], ["Se", "2a", 0.7463, 0.4696, 0.739], ["Se", "2a", 0.7783, 0.361, 0.4893], ["Se", "2a", 1.0023, -0.0041, 0.772]], "relaxed_in": "r²SCAN", "starting_structure": "a measured one from the Crystallography Open Database", "before_relaxation": {"space_group": "Pc", "cell": {"a": 7.625, "b": 6.511, "c": 14.702, "beta": 121.24}, "sites": [["Ba", "2a", 0, 0.1465, 0], ["Ga", "2a", 0.0712, 0.3417, 0.3184], ["Ga", "2a", 0.3265, 0.1368, 0.8212], ["Ga", "2a", 0.5567, 0.3341, 0.3055], ["Ga", "2a", 0.5639, 0.4928, 0.0464], ["Se", "2a", 0.2354, 0.3901, 0.5042], ["Se", "2a", 0.2345, 0.4822, 0.7367], ["Se", "2a", 0.4666, 0.008, 0.2231], ["Se", "2a", 0.558, 0.1367, 0.0075], ["Se", "2a", 0.747, 0.4693, 0.7423], ["Se", "2a", 0.7815, 0.3494, 0.4932], ["Se", "2a", 0.9936, 0.0052, 0.7657]]}}, "values": {"volume_Å3_per_atom": 26.92, "density_g_per_cm3": 4.98, "formation_energy_eV_per_atom": -1.036, "cohesive_energy_eV_per_atom": 3.63, "band_gap_eV": 2.1, "least_direct_gap_eV": 2.1, "magnetic_order": "none"}, "measured": ["Measured at 93 K: a = 7.625 Å, b = 6.511 Å, c = 14.702 Å and β = 121.24° (Yao et al., Inorganic Chemistry, 2010; COD 4316718). The relaxed volume is 3.5% larger. In the measured cell, the relaxed fractional coordinates put every atom within 0.12 Å of its measured place."], "notes_on_the_results": {"notes": ["Relaxed BaGa₄Se₇: space group Pc, 24 atoms in the primitive cell, 26.92 Å³ per atom, 4.98 g/cm³", "Neighbours: Ba has 12 Se at 3.41 to 4.29 Å [BaSe₁₂ anticuboctahedron; 1 more Se at 5.03 Å]. Ga1, Ga2, Ga3 and Ga4 have 4 Se at 2.37 to 2.50 Å [GaSe₄ tetrahedron, angles 99 to 126°]. Se1, Se3 and Se7 have 2 Ga at 2.37 to 2.40 Å (99 to 102° apart) and 2 Ba (1 at 3.50 to 3.53 and 1 at 4.02 to 4.18 Å). Se2 and Se5 have 3 Ga at 2.44 to 2.50 Å and 1 Ba at 3.98 to 3.99 Å. Se4 has 2 Ga at 2.38 and 2.39 Å (100° apart) and 1 Ba at 3.41 Å. Se6 has 2 Ga at 2.38 and 2.42 Å (102° apart) and 2 Ba at 3.67 Å. The shortest Ga–Ga distance is 3.64 Å.", "Formation energy: −1.036 eV per atom, from bcc Ba (space group Im-3m), α-Ga (space group Cmce) and trigonal Se (space group P3_121).", "Magnetism: no moments survive from a start with parallel spins.", "Band gap (r²SCAN): 2.10 eV, direct, at Γ."]}, "run_times": {"this_calculation": ["The learned potential PET-MAD, first guess at the structure, which DFT may not use (24 atoms): 13 s on 4 vCPUs (AMD EPYC).", "r²SCAN single point, 2 runs (24 atoms): 32 s (18 k-points, spin-polarised) and 69 s (64 k-points) on 16 vCPUs (Intel Xeon).", "r²SCAN relaxation (24 atoms, 18 k-points, 7 steps): 37 s on 16 vCPUs (AMD EPYC).", "r²SCAN single point with band energies (24 atoms, 18 k-points, bands at 66 k-points): 45 s on 16 vCPUs (AMD EPYC).", "r²SCAN single point with band energies (24 atoms, 18 k-points, bands at 5 k-points): 85 s on 4 vCPUs (Intel Xeon).", "Together these used 55 vCPU-minutes."]}}